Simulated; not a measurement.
{"formula": "Ca2Cu6Ge5", "space_group": "I4/mmm", "property": "optical response and colour of a metal", "method": {"name": "r²SCAN", "program": "dft", "known_error": "In our tests on 21 metals, its reflectance near 633 nm missed the measured one by 4 percentage points in the median, but by 19 to 28 in copper, TiN and AuAl₂, and in an earlier test by 38 in VN."}, "notes": ["The spectrum is that of independent particles, without local fields or spin–orbit coupling. The free electrons' damping isn't calculated, but taken as 0.1 eV. The transitions between bands are smeared by 0.1 eV, and their lifetimes, which would smooth peaks and dips, are left out.", "A reflectance is a flat surface's at normal incidence, and the colour is that of its mirror reflection in daylight. They and ε are means over polarisations. The film is free-standing and has that mean ε, and the sunlight is AM1.5G. The sphere is far smaller than the wavelength, and a value for a range is a mean over photon energy. The dip is the lowest clear local minimum from 390 to 750 nm, and its place is only rough.", "r²SCAN puts the filled d bands of Cu too high, so any transitions from them begin too low, in a true metal by some tenths of an eV.", "The lowest plasmon is taken as the first energy at which ε₁ rises through zero with an ε₂ under 2, or under 5 if that zero is sharp. The strongest peak of energy loss can lie far higher. Over 8 eV ε₁ often grazes zero, so the plasmon can be many eV wide, and another zero could have counted. Its energy hasn't been tested against measurement."], "structure": {"cell": {"a": 4.116, "c": 25.559}, "sites": [["Ca", "4e", 0, 0, 0.1514], ["Cu", "4d", 0, 0.5, 0.25], ["Cu", "8g", 0, 0.5, 0.0523], ["Ge", "2a", 0, 0, 0], ["Ge", "4e", 0, 0, 0.3011], ["Ge", "4e", 0, 0, 0.3976]], "relaxed_in": "r²SCAN", "starting_structure": "a calculated one from the Open Quantum Materials Database"}, "values": {"unscreened_plasma_energy_of_free_electrons_eV": 5.31, "least_unscreened_plasma_energy_over_polarisations_eV": 4.51, "polarisation_of_plasmon_and_onset": "across c", "lowest_plasmon_eV": 14.96, "interband_onset_eV": null, "reflectance_percent": {"450 nm": 33, "550 nm": 38, "633 nm": 64, "650 nm": 67}, "permittivity_at_633_nm": {"ε1": -6.9, "ε2": 6.2}, "dip_in_reflectance": {"wavelength_nm": 510, "reflectance_percent": 29}, "interband_ε2": {"0.5 eV": 74, "0.75 eV": 44, "1 eV": 28, "1.25 eV": 18, "1.5 eV": 14, "2 eV": 5.6, "3 eV": 9.7, "5 eV": 7.6}, "plasmonic_quality_−ε1/ε2_at_633_nm": 1.1, "colour_CIELAB": {"L*": 71, "a*": 20, "b*": 13, "C*": 23}, "sunlight_absorbed_by_an_opaque_piece_percent": 37, "daylight_through_a_10_nm_film_percent": 56, "width_of_hyperbolic_range_eV": 0.0, "absorption_of_a_small_sphere_in_water_um2_per_um3": {"400 to 700 nm": 25, "700 to 1350 nm": 5.3}, "mean_interband_ε2_from_800_to_2500_nm": 32}, "ground_state": {"method": "r²SCAN", "program": "dft", "energy_above_hull_meV_per_atom": 32, "magnetic_order": "none"}, "notes_on_the_results": {"notes": ["The free electrons' plasma energy is 5.31 eV (5.7 across c and 4.5 along c). The plasmon is given for light polarised across c, where the crystal conducts best. That polarisation's ε₁ first rises through zero at 2.29 eV, but with an ε₂ of 5.3 that is too damped to count as a plasmon. The lowest zero that is sharp, or has little loss, is the plasmon at 14.96 eV.", "Up to 8 eV, the mean ε₂ of the transitions between bands has a local peak of 13 at 3.2 eV. For light polarised across c, the ε₂ of the transitions between bands is already over 1 at 0.3 eV, the lowest energy that is looked at, so no onset is given. A clear window, in which it stays under 1 just above the plasmon, is looked for only where the plasmon lies under 5 eV.", "At 633 nm, by axis, ε is −5.1 + 6.2i across c and −11 + 6.1i along c. Depending on the polarisation, it reflects 58% across c and 76% along c, a contrast of 18 points.", "Between 0.5 and 5 eV, a small sphere of it in water absorbs with its most prominent peak at 2.20 eV, where its cross-section for each volume is 42 μm² per μm³ and ε is −4.0 + 4.6i for the polarisation that absorbs most. By 5 eV that cross-section has risen further, to 69. The sphere's plasmon needs ε₁ near −3.5 and a small ε₂.", "From 3.33 eV to 4.16 eV, ε₁ is negative for one polarisation and positive for another, and that is the widest of several such stretches. But to count as hyperbolic it has to be larger in size than ε₂ in both, and no such range is 0.05 eV wide. Within that stretch it comes nearest at 4.04 eV, where ε is 1.7 + 13i across c and −1.2 + 9.9i along c."]}, "run_times": {"this_property": ["r²SCAN single point with independent-particle optics (13 atoms, 288 k-points, 180 bands, k·p interpolation between the k-points): 4.8 min on 4 vCPUs (Intel Xeon)."]}}